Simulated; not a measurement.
{"formula": "MnSbO4", "space_group": "Cm", "property": "electric field gradients and quadrupole couplings", "method": {"name": "r²SCAN+U (U = 1.7 eV on Mn)", "program": "dft", "known_error": "In our tests on 74 crystals, none a known magnet or with a U, 83 quadrupole couplings lay typically 10% from the measured ones, but small ones can be far off, and in four salts with nearly degenerate d orbitals Fe's Mössbauer splittings were mostly 1.6 to 3 times too large."}, "notes": ["The gradients are for atoms at rest. Vzz is the tensor's principal value of largest size. A coupling is the size of eQVzz/h, for the isotope's tabulated quadrupole moment Q (Stone, IAEA, INDC(NDS)-0833, 2021). A site's number counts its element's sites in the structure's order.", "Spin–orbit coupling is left out, which can move the gradients at and beside Sb. In our tests it moved some heavy elements' by next to nothing, and Bi's in Bi₂Se₃ by over half.", "The gradients are those of the magnetic state, whose order, uneven filling of the orbitals or slight distortion can give a site a gradient or an asymmetry that the structure's symmetry forbids. Where it makes a site's atoms differ, the largest is given. An NQR line leaves out the hyperfine field of that order, which would split it.", "The remaining notes are on the crystal's structure and ground state.", "r²SCAN+U can choose the wrong magnetic order, or give one to a crystal that really has none."], "caution": "Some of these results are doubtful; see the notes after them.", "values": {"sites": {"Mn1": {"Vzz_1e21_V_per_m2": 3.39, "asymmetry": 0.63, "isotope": "55Mn", "quadrupole_coupling_size_MHz": 27.1, "highest_NQR_line_MHz": 7.62}, "Mn2": {"Vzz_1e21_V_per_m2": 4.15, "asymmetry": 0.51, "isotope": "55Mn", "quadrupole_coupling_size_MHz": 33.1, "highest_NQR_line_MHz": 9.5}, "Mn3": {"Vzz_1e21_V_per_m2": 4.66, "asymmetry": 0.26, "isotope": "55Mn", "quadrupole_coupling_size_MHz": 37.2, "highest_NQR_line_MHz": 11.0}, "Mn4": {"Vzz_1e21_V_per_m2": 2.03, "asymmetry": 0.64, "isotope": "55Mn", "quadrupole_coupling_size_MHz": 16.2, "highest_NQR_line_MHz": 4.54}, "Sb1": {"Vzz_1e21_V_per_m2": -12.8, "asymmetry": 0.07, "Vzz_axis": "towards a neighbouring O", "isotope": "121Sb", "quadrupole_coupling_size_MHz": 168, "highest_NQR_line_MHz": 50.5}, "Sb2": {"Vzz_1e21_V_per_m2": -13.4, "asymmetry": 0.39, "Vzz_axis": "towards a neighbouring O", "isotope": "121Sb", "quadrupole_coupling_size_MHz": 176, "highest_NQR_line_MHz": 51.2}, "Sb3": {"Vzz_1e21_V_per_m2": -14.8, "asymmetry": 0.11, "Vzz_axis": "towards a neighbouring O", "isotope": "121Sb", "quadrupole_coupling_size_MHz": 194, "highest_NQR_line_MHz": 58.0}, "Sb4": {"Vzz_1e21_V_per_m2": -14.1, "asymmetry": 0.74, "Vzz_axis": "towards a neighbouring O", "isotope": "121Sb", "quadrupole_coupling_size_MHz": 185, "highest_NQR_line_MHz": 51.1}, "O1": {"Vzz_1e21_V_per_m2": -11.4, "asymmetry": 0.16, "isotope": "17O", "quadrupole_coupling_size_MHz": 7.04, "highest_NQR_line_MHz": 2.1}, "O2": {"Vzz_1e21_V_per_m2": -10.2, "asymmetry": 0.96, "isotope": "17O", "quadrupole_coupling_size_MHz": 6.34, "highest_NQR_line_MHz": 1.69}, "O3": {"Vzz_1e21_V_per_m2": -10.3, "asymmetry": 0.59, "isotope": "17O", "quadrupole_coupling_size_MHz": 6.38, "highest_NQR_line_MHz": 1.81}, "O4": {"Vzz_1e21_V_per_m2": 11.7, "asymmetry": 0.58, "isotope": "17O", "quadrupole_coupling_size_MHz": 7.27, "highest_NQR_line_MHz": 2.06}, "O5": {"Vzz_1e21_V_per_m2": -12.4, "asymmetry": 0.08, "isotope": "17O", "quadrupole_coupling_size_MHz": 7.65, "highest_NQR_line_MHz": 2.29}, "O6": {"Vzz_1e21_V_per_m2": 12.9, "asymmetry": 0.38, "isotope": "17O", "quadrupole_coupling_size_MHz": 8.01, "highest_NQR_line_MHz": 2.34}, "O7": {"Vzz_1e21_V_per_m2": -9.82, "asymmetry": 0.77, "isotope": "17O", "quadrupole_coupling_size_MHz": 6.08, "highest_NQR_line_MHz": 1.67}, "O8": {"Vzz_1e21_V_per_m2": 12.3, "asymmetry": 0.55, "isotope": "17O", "quadrupole_coupling_size_MHz": 7.59, "highest_NQR_line_MHz": 2.16}, "O9": {"Vzz_1e21_V_per_m2": -11.1, "asymmetry": 0.2, "isotope": "17O", "quadrupole_coupling_size_MHz": 6.9, "highest_NQR_line_MHz": 2.05}, "O10": {"Vzz_1e21_V_per_m2": 10.8, "asymmetry": 0.85, "isotope": "17O", "quadrupole_coupling_size_MHz": 6.71, "highest_NQR_line_MHz": 1.82}, "O11": {"Vzz_1e21_V_per_m2": -10.5, "asymmetry": 0.59, "isotope": "17O", "quadrupole_coupling_size_MHz": 6.48, "highest_NQR_line_MHz": 1.83}, "O12": {"Vzz_1e21_V_per_m2": -11.0, "asymmetry": 0.45, "isotope": "17O", "quadrupole_coupling_size_MHz": 6.83, "highest_NQR_line_MHz": 1.98}, "O13": {"Vzz_1e21_V_per_m2": -10.1, "asymmetry": 0.75, "isotope": "17O", "quadrupole_coupling_size_MHz": 6.25, "highest_NQR_line_MHz": 1.73}, "O14": {"Vzz_1e21_V_per_m2": -11.2, "asymmetry": 0.62, "isotope": "17O", "quadrupole_coupling_size_MHz": 6.91, "highest_NQR_line_MHz": 1.95}, "O15": {"Vzz_1e21_V_per_m2": -11.4, "asymmetry": 0.41, "isotope": "17O", "quadrupole_coupling_size_MHz": 7.05, "highest_NQR_line_MHz": 2.05}, "O16": {"Vzz_1e21_V_per_m2": 10.7, "asymmetry": 0.94, "isotope": "17O", "quadrupole_coupling_size_MHz": 6.61, "highest_NQR_line_MHz": 1.77}}}, "structure": {"cell": {"a": 15.248, "b": 3.899, "c": 10.461, "beta": 107.55}, "sites": [["Mn", "2a", 0, 0, 0], ["Mn", "2a", 0.2464, 0, 0.2657], ["Mn", "2a", 0.4946, 0, 0.4964], ["Mn", "2a", 0.7442, 0, 0.7642], ["Sb", "2a", 0.0597, 0, 0.3159], ["Sb", "2a", 0.3067, 0, 0.577], ["Sb", "2a", 0.5577, 0, 0.8135], ["Sb", "2a", 0.8117, 0, 0.0702], ["O", "2a", 0.0035, 0, 0.4634], ["O", "2a", 0.0503, 0, 0.8446], ["O", "2a", 0.1172, 0, 0.1728], ["O", "2a", 0.1903, 0, 0.4278], ["O", "2a", 0.2555, 0, 0.73], ["O", "2a", 0.3032, 0, 0.0916], ["O", "2a", 0.3533, 0, 0.4219], ["O", "2a", 0.441, 0, 0.6678], ["O", "2a", 0.511, 0, 0.9697], ["O", "2a", 0.5492, 0, 0.341], ["O", "2a", 0.6119, 0, 0.6674], ["O", "2a", 0.6935, 0, 0.9122], ["O", "2a", 0.7625, 0, 0.2219], ["O", "2a", 0.7963, 0, 0.6125], ["O", "2a", 0.8552, 0, 0.9102], ["O", "2a", 0.9472, 0, 0.1588]], "relaxed_in": "r²SCAN+U (U = 1.7 eV on Mn)", "starting_structure": "a calculated one from the Materials Project"}, "ground_state": {"method": "r²SCAN+U", "program": "dft", "energy_above_hull_meV_per_atom": 98, "magnetic_order": "ferromagnetic", "kind_of_order_is_decided_in_this_method": false}, "notes_on_the_results": {"notes": ["By Löwdin's projections, Sb2's p orbital along the axis of Vzz holds 0.58 electrons, and the two across it 0.58 each on average; Sb3's p orbital along the axis of Vzz holds 0.58 electrons, and the two across it 0.58 each on average; Sb4's p orbital along the axis of Vzz holds 0.58 electrons, and the two across it 0.58 each on average. These counts move charge from anions to cations, so they compare only between sites with like neighbours, and to about 0.03 electron. In our tests an imbalance of under 0.2 electron followed the gradient poorly.", "At Mn1, Mn2, Mn3, Mn4, O1, O2, O3, O4, O5, O6, O7, O8, O9, O10, O11, O12, O13, O14, O15 and O16, a coarser mesh of k-points may change the gradient by up to a quarter, or by 0.04 × 10²¹ V/m² where it is small.", "Where the asymmetry is near 1, Vzz's sign and axis say little.", "The remaining notes are on the crystal's structure and ground state.", "The crystal lies 98 meV per atom above another structure of this formula, one built by analogy with a form of CrSbO₄, in space group Cmmm.", "The magnetic order is undecided, since the lowest states are too close to rank with confidence.", "The electrons with a U may settle in several states, and this is the lowest that a search found in this cell.", "The crystal comes out as a metal with its U, which suits insulators: a U favours moments, and an order of charges or orbitals that would open a gap can be missed."]}, "run_times": {"this_property": ["r²SCAN+U single point with electric field gradients, 2 runs (24 atoms, spin-polarised): 3.7 min (300 k-points) and 5.3 min (768 k-points) on 16 vCPUs (Intel Xeon).", "r²SCAN+U single point (24 atoms, 392 k-points, spin-polarised): 6.9 min on 16 vCPUs (Intel Xeon).", "Together these used 4.2 vCPU-hours."]}}